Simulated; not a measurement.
{"formula": "V2O5", "space_group": "Pmmn", "property": "point defect", "of": {"defect": "interstitial V"}, "method": {"name": "r²SCAN+rVV10 supercell at one k-point, searched from several starting structures in PBEsol, relaxed in VASP, given its energies by single points in our DFT code, corrected for its size, and set against HSE06's band edges", "program": "VASP 6.6.1 for the supercells' structures, with our DFT code for their energies, our DFT code for the band edges and the permittivity, and pydefect 0.10.1 for the correction", "known_error": "This sort of defect wasn't checked systematically, but donors' levels deeper than 0.1 eV were 0.4 eV from measured ones on average, and anion vacancies' 0.6 eV; formation energies were 0.5 eV off for Schottky and Frenkel pairs, nearly all in halides, and a like calculation of neutral oxygen vacancies was 0.8 eV off. All those tests but the oxygen vacancies' had VASP's energies for the supercells, and not our DFT code's. The cells weren't relaxed again in our DFT code, which would usually change the energies only slightly. A capture's relaxation and emission peak are more sensitive to that."}, "notes": ["Charges from +5 to +1 were calculated, in a supercell of 112 atoms whose images lie 11.0 Å apart. There, at one mean-value k-point, away from Γ, VASP relaxed 25 defect structures with PBEsol, and then, with r²SCAN+rVV10, the best at each charge that the defect held. A relaxation stops, often at its first step in the second functional, once it is predicted to gain under 4 meV more in the first or 8 meV in the second, and that gain is counted. One that runs out of steps may have up to 50 meV left. The size correction (after Kumagai and Oba) uses a static permittivity of 5 to 27 by axis.", "The remaining notes are on the crystal's structure and ground state.", "A real form can lie above another if it is made at high pressure or temperature. DFT can also misrank two forms, as r²SCAN puts rutile above anatase, and hcp Co above bcc.", "In our tests on thirteen oxides of pentavalent V, the gap in r²SCAN was from 13% narrower than the measured one to 30% wider, and more often wider."], "caution": "Some of these results are doubtful; see the notes after them.", "values": {"host_band_gap_eV": 3.26, "stable_charges": [5, 4, 3, 2, 1], "further_charges_may_be_stable": true, "transition_levels": [{"charges": "+5/+4", "above_valence_band_eV": 1.03, "below_conduction_band_eV": 2.23}, {"charges": "+4/+3", "above_valence_band_eV": 1.38, "below_conduction_band_eV": 1.88}, {"charges": "+3/+2", "above_valence_band_eV": null, "below_conduction_band_eV": null}, {"charges": "+2/+1", "above_valence_band_eV": null, "below_conduction_band_eV": null}], "formation_energy_with_fermi_level_at_valence_band_top_eV": {"+5": -7.6, "+4": -6.57, "+3": -5.18, "+2": null, "+1": null}, "formation_energy_with_fermi_level_in_mid_gap_eV": -0.29, "growth_for_these_energies": {"favours_the_defect": "most", "chemical_potentials_from_elements_at_0_K_eV": {"V": -5.98}, "in_equilibrium_with": ["solid V₃O₇ from the Materials Project"]}, "unpaired_electrons": {"+5": 0, "+4": 1, "+3": 2, "+2": 3}, "capture_of_a_carrier": {"charge_before": 4, "captures": "electron", "zero_phonon_line_eV": 1.88, "relaxation_energy_eV": 0.45, "mean_phonon_energy_meV": 73, "huang_rhys_factor": null, "classical_barrier_to_nonradiative_capture_eV": null, "emission_peak_if_radiative_eV": 1.42, "emission_width_at_300_K_eV": 0.45}}, "structure": {"origin_choice": 2, "cell": {"a": 3.535, "b": 11.563, "c": 4.222}, "sites": [["V", "4e", 0.25, 0.1018, 0.1119], ["O", "2a", 0.25, 0.25, 0.0065], ["O", "4e", 0.25, 0.1032, 0.4852], ["O", "4e", 0.25, 0.5687, 0.9962]], "relaxed_in": "r²SCAN+rVV10", "starting_structure": "a measured one from the Crystallography Open Database"}, "ground_state": {"method": "r²SCAN+rVV10", "program": "our DFT code", "energy_above_hull_meV_per_atom": 13, "magnetic_order": "none"}, "notes_on_the_results": {"notes": ["Aligned by the mean electrostatic potential, HSE06's valence-band top lies 0.66 eV below r²SCAN+rVV10's, and its conduction-band bottom 0.59 eV above r²SCAN+rVV10's, whose gap is 2.01 eV with the supercell's settings. Unless it is said below, a deep level stays put while those edges move, so its depth changes by that edge's shift.", "The formation energies and levels are from single points in our DFT code with r²SCAN+rVV10, at the same k-point, on the structures that VASP relaxed: the perfect cell's and the defect's at charges of +5, +4, +3, +2 and +1. The elements' energies are our DFT code's too, as the chemical potentials are. The structures, the spins, the orbitals that decide which states count, the band masses and the relaxation that follows a capture are VASP's. So are r²SCAN's own gap and band edges above.", "The level (+2/+1) isn't given: a further electron may well be held like the one before it, but this method can't show how deeply. It isn't known whether the defect can turn negative. At a charge of +2 the electron has a wide orbital made of the band's own states, so that electron's energy is counted from the conduction-band bottom, and moves with it from r²SCAN to HSE06. It isn't clear whether one of its orbitals shifts with a band edge from r²SCAN to HSE06, which leaves its level (+3/+2) unsettled.", "At a charge of +3, with two unpaired electrons and 73% of the atoms' spin on one V, it has 7 O at 1.99 to 2.23 Å, and 4 O atoms have moved 0.6 to 0.8 Å off their sites. At a charge of +2, with three unpaired electrons and 42% of the atoms' spin on one V, it has 7 O at 1.99 to 2.24 Å, and 4 O atoms have moved 0.6 to 0.8 Å off their sites. At a charge of +4, with one unpaired electron and 75% of the atoms' spin on one V, it has 7 O at 1.94 to 2.27 Å, and 4 O atoms have moved 0.7 to 0.8 Å towards it. At a charge of +5, it has 5 O at 1.76 to 2.00 Å, and 4 O atoms have moved 0.8 to 0.9 Å towards it.", "From its element at 0 K, whatever else that would form, it costs 5.98 eV less.", "At a charge of +4 the defect can capture an electron from the conduction-band bottom, which frees 1.88 eV. The atoms then move, by 1.8 amu^½ Å in mass-weighted distance, and give 0.45 eV to phonons, so the emission peaks at 1.42 eV. Of that relaxation, 0.13 eV is the correction for the cell's size, mostly for the ions' polarisation beyond it. The motion and its forces are only those within the cell. By the forces that set off that motion, the phonons' mean energy is 73 meV. That makes the band 0.43 eV wide at half its height in the cold, and 0.45 eV at 300 K. The classical barrier to capture and the Huang–Rhys factor are too sensitive to the small forces that were left on the initial structure to be given. Any error in HSE06's gap passes into these energies. Stiff modes rule the phonons' mean energy, so a Huang–Rhys factor made from it would be a lower bound. This isn't the light of a transition within V's own d or f shells, which wasn't calculated. In our tests in GaN, this method's emission peaks were 0.15 to 0.9 eV too low.", "Where V has a partly filled d or f shell, its levels are less sure, since r²SCAN misplaces such a shell. At a charge of +5 the correction for the cell's size is 2.5 eV. It takes the charge as a point, and hasn't been tested here at so high a charge, so what rests on that state is less sure than usual.", "These further numbers aren't settled. By r²SCAN+rVV10's own states, at +5, +4, +3, +2 and +1, (+2/+1) lies 1.22 eV inside the conduction band. A carrier in a wide orbital is counted from its band edge there, and moves with it from r²SCAN to HSE06. The energy of so spread an electron depends on the cell. At its one k-point, the perfect crystal's lowest empty level lies 0.06 eV above the conduction-band bottom.", "Whether a charge more negative than +1 is stable isn't known, since that turns on an energy that this method can't give.", "These numbers aren't settled, and are only for information. With the Fermi level at the valence-band top, the formation energy came out at −2.36 eV at a charge of +2, 0.65 eV or less at +1 and 3.75 eV or less at 0. A bound isn't a run's energy, but that of the next charge with a weakly bound carrier added. Counted from the valence-band top, the runs put the level (+3/+2) at 2.82 eV.", "O₂ is taken as no richer than at 1000 K and 1 bar, and all else is at 0 K. With the Fermi level less than 1.73 eV above the valence-band top its energy is below zero, so it would form until it had pushed the Fermi level back.", "The size correction reaches 2.5 eV, so the energy at a charge of +5 and +4 is less sure. Only its likeliest places were calculated, so a lower one may have been missed. Only the nearest neighbours are listed, so longer bonds may be left out. In such a compound of V, HSE06's gap may be too wide as well as too narrow, and the levels' depths err with it. The edges' error also passes into the formation energies of charged states, and of those with a shallow or localised carrier.", "The remaining notes are on the crystal's structure and ground state.", "The crystal's relaxation began in space group Pmn2_1 with 14 atoms in the primitive cell, and ended within 0.03 Å of the higher symmetry of space group Pmmn.", "The crystal lies 13 meV per atom above another structure of this formula, one from our own calculations in space group P4/n."]}, "run_times": {"this_property": ["Our DFT code, r²SCAN single point, 2 runs (14 atoms): 6 s (48 k-points) and 9 s (224 k-points) on 4 vCPUs (AMD EPYC).", "Our DFT code, r²SCAN single point with band energies (14 atoms, 48 k-points, bands at 97 k-points): 7 s on 16 vCPUs (AMD EPYC).", "Our DFT code, r²SCAN single point with band energies, 3 runs (14 atoms): from 8 s (48 k-points, bands at 31 k-points) to 9 s (120 k-points, bands at 4 k-points) on 4 vCPUs (AMD EPYC), summing to 25 s.", "Our DFT code, HSE06 single point with band energies (14 atoms, 64 k-points, bands at 3 k-points): 49 s on 16 vCPUs (AMD EPYC).", "Our DFT code, r²SCAN DFPT Γ-point phonons, permittivity and Born charges with their ground state (14 atoms, 100 k-points, further k-points of its own for the field's response): 31 s on 16 vCPUs (AMD EPYC).", "pydefect, finite-size charge corrections, 33 runs: 2 to 4 s each on 4 vCPUs, summing to 1.7 min.", "Our DFT code, r²SCAN+rVV10 single point, 6 runs (1 k-point): from 38 s (112 atoms) to 7.1 min (113 atoms, spin-polarised, charged cell) on 4 vCPUs (Intel Xeon), summing to 13 min.", "Our DFT code, r²SCAN+rVV10 single point with band energies (14 atoms, 120 k-points, bands at 4 k-points): 12 s on 4 vCPUs (Intel Xeon).", "Its runs, timed or not, include those on the perfect crystal, and any on an element, but not those behind its hull of competing phases."]}}